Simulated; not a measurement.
{"formula": "CrAsTe", "space_group": "P2_13", "property": "electronic permittivity and Born charges", "method": {"name": "HSE06 perturbation theory, with the ions held, on the structure from r²SCAN, in its magnetic order", "program": "dft", "known_error": "In our tests of HSE06 on 15 magnetic insulators, beside four in which it gave no value or didn't finish, the electronic permittivity was typically 6% from the measured one, and no crystal's mean error was much over 10%, except in two compounds of Eu, whose values were 20 and 51% too high."}, "notes": ["The indices and the reflectance, at normal incidence, hold well below the gap and above the vibrations, and the polarisability is by Clausius and Mossotti's relation.", "Tensors have x along a and y in the plane of a and b, and a Born tensor is that of the atom at its site's listed position, with a row for each direction of the field.", "The structure's stability wasn't tested in HSE06.", "The values leave out spin–orbit coupling.", "The remaining notes are on the crystal's structure and ground state.", "r²SCAN can choose the wrong magnetic order, or give one to a crystal that really has none."], "caution": "Some of these results are doubtful; see the notes after them.", "values": {"electronic_permittivity": 15.7, "refractive_index": 3.97, "principal_refractive_indices": [3.966, 3.966, 3.966], "birefringence": 0.0, "reflectance_below_the_gap": 0.357, "electronic_polarisability_Å3_per_formula_unit": 12.9, "electronic_permittivity_tensor": [[15.7, 0, 0], [0, 15.7, 0], [0, 0, 15.7]], "born_charges_e": [{"site": "Cr", "mean": 0.49, "tensor": [[0.49, -0.5, -0.34], [-0.34, 0.49, -0.5], [-0.5, -0.34, 0.49]]}, {"site": "As", "mean": -0.05, "tensor": [[-0.05, 0.3, 0.67], [0.67, -0.05, 0.3], [0.3, 0.67, -0.05]]}, {"site": "Te", "mean": -0.44, "tensor": [[-0.44, 0.29, 0.55], [0.55, -0.44, 0.29], [0.29, 0.55, -0.44]]}]}, "structure": {"cell": {"a": 6.39}, "sites": [["Cr", "4a", 0.2655, 0.2655, 0.2655], ["As", "4a", 0.8689, 0.8689, 0.8689], ["Te", "4a", 0.6325, 0.6325, 0.6325]], "relaxed_in": "r²SCAN", "starting_structure": "a calculated one from the Alexandria database"}, "ground_state": {"method": "r²SCAN", "program": "dft", "energy_above_hull_meV_per_atom": 5, "magnetic_order": "ferromagnetic"}, "notes_on_the_results": {"notes": ["Those differ slightly, which adds to the error of any difference between the runs, and can by itself fail a check.", "The field's first k-mesh was too coarse, so HSE06's response is from a finer one.", "Where the gap without exact exchange is narrow or closed, as it is here, HSE06's electronic permittivity can be far off.", "The remaining notes are on the crystal's structure and ground state.", "Without a U, the gap in r²SCAN of a compound with moments on an open d shell can be several times too narrow."]}, "run_times": {"this_property": ["HSE06 single point (12 atoms, 32 k-points, spin-polarised): 45 s on 16 vCPUs (AMD EPYC).", "HSE06 DFPT permittivity and Born charges with their ground state (12 atoms, 32 k-points, spin-polarised): 17 min on 32 vCPUs (AMD EPYC).", "PBEsol+U single point, 13 runs (12 atoms, spin-polarised): from 8 s (32 k-points) to 21 s (128 k-points) on 4 vCPUs (AMD EPYC), summing to 3.3 min.", "PBEsol+U search for the lowest filling of the orbitals, 2 runs (12 atoms, 3×3×3 k-mesh, spin-polarised, light settings): 9 to 11 s each on 4 vCPUs (AMD EPYC).", "PBEsol+U single point with band energies, 5 runs (12 atoms, 128 k-points, spin-polarised): from 19 s (bands at 4 k-points) to 45 s (bands at 42 k-points) on 4 vCPUs (AMD EPYC), summing to 2.7 min.", "HSE06 DFPT permittivity and Born charges with their ground state (12 atoms, 128 k-points, further k-points of its own for the field's response, spin-polarised): 16 min on 32 vCPUs (AMD EPYC).", "Together these used 18 vCPU-hours."]}}